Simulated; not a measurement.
{"material": "I4₁md NbAs(001) on R-3c Ni₃C(10-14)", "family": "joints between two conductors", "design": {"substrate": "Ni3C", "film": "NbAs", "fit": 1}, "method": "One abrupt interface between two stoichiometric slabs in vacuum, at 0 K, with the film strained to the substrate. Indices are on the axes of each space group's standard setting. Each crystal was relaxed beforehand in r²SCAN+rVV10 in VASP. The learned potential PET-MAD ranked its faces and endings, and with D3 chose the arrangement, and but for magnetic metals and some other magnets set the film's thinning and inner displacements and each slab's far face, which DFT holds as they are. On earlier builds of our DFT code (PAW, 480 eV, dipole correction), r²SCAN+rVV10 first relaxed up to 6 Å on each side of the interface, and the same atoms of each slab alone, for up to three pairs of endings. The reported pair is the one that then had the highest work of separation less the cost of its two cuts, which is the potential's less what the bare slabs gain in DFT. The (001) of NbAs is cut with its metal outermost. Wherever its bare slab's outer plane isn't yet wholly of As, the method starts that slab again with its outer bilayer slid and turned over, so that each Nb lies over an atom of As in the next bilayer, and each As over one of Nb. The film is then joined to the substrate again. PET-MAD, with D3, tries 48 placings of the two relaxed slabs as rigid bodies, and r²SCAN+rVV10 relaxes the best. That cell ends 0.75 J/m² above the first, so the first is reported. In the reported joined cell, NbAs's outer plane is still wholly of Nb. The other bare slab is the search's own, and may not be its lowest.", "check_against_measurements": {"summary": "The works were compared with published values for 30 pairs. The 6 pairs of solid elements, whose values rest on estimated surface energies, were 0.27 J/m² off (root mean square), but the 24 of a metal on a carbide, nitride or boride, mostly measured as liquid drops and then raised by 28% (the median by which the solid metals' calculated surface energies exceed their liquids' measured surface tensions), were 1.3 J/m² too high on average, and their differences hardly beat predicting none (1.15 against 1.26 J/m²). The work functions of 41 faces, nearly all of elements, were 0.31 eV off, and 0.11 eV too low on average. Works between other compounds, and the distance, are unchecked. About a fifth of the library was added after this comparison: most of its magnets, ordered alloys and semimetals, every crystal of over 24 atoms, and those with Pr, Nd or a noble gas.", "properties": {"work of separation": {"bar": "missed, with an error in a change of 1.18 J/m², against a bar of 0.45 and 1.44 for predicting no change", "least_change_taken_as_resolved": "1.45 J/m²"}, "contact potential": {"bar": "missed, with an error in a change of 0.41 eV, against a bar of 0.30 and 0.82 for predicting no change", "least_change_taken_as_resolved": "0.45 eV"}}}, "warnings": ["Nothing tests how far the two crystals would react in time, or whether this interface could be grown. Other faces, endings or oxygen contents can give very different values."], "caution": "Some of these results are doubtful; see the notes after them.", "substrate": {"formula": "Ni3C", "space_group": "R-3c", "lattice_lengths_A": [4.548, 4.548, 12.779], "face": "(10-14)", "cells_in_the_ending": 1, "outer_planes_before_relaxing": "Ni₂, Ni₂C₂ at 0.8 Å, Ni₂ at 1.6 Å, Ni₂ at 2.5 Å", "on_the_relaxed_bare_face": "each element's outermost atom lies at a depth of 0.0 Å for Ni and 0.5 Å for C", "bare_work_function_eV": 4.79}, "film": {"formula": "NbAs", "space_group": "I4_1md", "lattice_lengths_A": [3.454, 3.454, 11.718], "face": "(001)", "cells_in_the_ending": 1, "outer_planes_before_relaxing": "Nb, As at 1.0 Å, Nb at 2.9 Å", "on_the_relaxed_bare_face": "each element's outermost atom lies at a depth of 0.0 Å for As and 1.1 Å for Nb", "note": "The lattice lengths are the unstrained crystal's, and the bare levels the strained film's.", "bare_work_function_eV": 4.44}, "fit": "8 cells of NbAs(001) on 3 of Ni₃C(10-14), with [010] along [20-2-1], in 92.3 Å² and 184 atoms; the film is strained by −1.2% and −2.1% in the plane and +1.9% along its normal", "values": {"work_of_separation_J_per_m2": 2.9, "shortest_distance_across_A": 2.19, "contact_potential_eV": -0.35}, "standard_errors": {"work_of_separation_J_per_m2": 0.02, "shortest_distance_across_A": 0.1, "contact_potential_eV": 0.22}, "definitions": {"work_of_separation_J_per_m2": "The energy to part the interface into two relaxed slabs, with the film still strained.", "shortest_distance_across_A": "The shortest distance between an atom of the substrate and one of the film.", "contact_potential_eV": "The film's work function less the substrate's, on the bare faces that join.", "standard_errors": "Rough allowances for tied endings, a field in a slab, charge in r²SCAN's bands or a semimetal's gap on the k-mesh. They aren't statistical, and leave out the method's own error."}, "search": ["the learned potential PET-MAD, with D3's dispersion, relaxed 30 placings of 3 pairs of endings, and has a work of separation of 5.09 J/m² for this one, against its own bare slabs", "Ni₃C ends, before relaxing and in one cell of its face, in Ni₂, Ni₂C₂ at 0.8 Å, Ni₂ at 1.6 Å, Ni₂ at 2.5 Å", "NbAs ends, before relaxing and in one cell of its face, in Nb, As at 1.0 Å, Nb at 2.9 Å"], "other_endings": ["ranked 0.15 J/m² behind, before the first pair was started again, was the pair with Ni₃C ending in Ni₂, Ni₂ at 0.9 Å, Ni₂C₂ at 1.7 Å, Ni₂ at 2.5 Å", "ranked 0.26 J/m² behind, before the first pair was started again, was the pair with Ni₃C ending in Ni₂C₂, Ni₂ at 0.8 Å, Ni₂ at 1.7 Å, Ni₂C₂ at 2.5 Å", "only the first pair of endings was started again, so the others' values aren't given", "another pair of endings tied with the first, in that ranking or in the potential's alone"], "bonding": "shortest distance across 2.19 Å (Nb–C, the film's atom first); contacts within 1.17 times their covalent radii and 0.7 Å of both atoms' shortest: Nb–C 7.6 per nm² at 2.19–2.35 Å, Nb–Ni 24.9 per nm² at 2.38–2.98 Å, As–Ni 4.3 per nm² at 2.43–2.63 Å", "structure": {"cell_A": [[0.0, 6.762, 0.0], [-13.644, 0.0, 0.0], [0.0, 0.0, 35.84]], "symbols": "Ni Ni Ni Ni C C Ni Ni Ni Ni Ni Ni C C Ni Ni Ni Ni Ni Ni C C Ni Ni Ni Ni Ni Ni C C Ni Ni Ni Ni Ni Ni C C Ni Ni Ni Ni Ni Ni C C Ni Ni Ni Ni Ni Ni C C Ni Ni Ni Ni Ni Ni C C Ni Ni Ni Ni Ni Ni C C Ni Ni Ni Ni Ni Ni C C Ni Ni Ni Ni Ni Ni C C Ni Ni Ni Ni Ni Ni C C Ni Ni Ni Ni Ni Ni C C Ni Ni Ni Ni Ni Ni C C Ni Ni Ni Ni Ni Ni C C Ni Ni As Nb As Nb As Nb As Nb As Nb As Nb As Nb As Nb As Nb As Nb As Nb As Nb As Nb As Nb As Nb As Nb As Nb As Nb As Nb As Nb As Nb As Nb As Nb As Nb As Nb As Nb As Nb As Nb As Nb As Nb As Nb As Nb", "substrate_atoms": 120, "positions_from_the_learned_potential_A": [[-7.51, 2.01, 6.68], [-6.13, 5.39, 6.68], [-8.35, 6.41, 7.28], [-5.29, 3.03, 7.29], [-4.55, 4.72, 7.16], [-4.54, 1.34, 7.15], [-6.04, 0.65, 8.0], [-7.6, 4.03, 8.0], [-5.25, 5.04, 8.93], [-8.39, 1.66, 8.93], [-6.05, 2.68, 9.71], [-7.59, 6.06, 9.71], [-6.83, 0.99, 9.69], [-6.82, 4.37, 9.69], [-8.34, 3.67, 10.5], [-5.3, 0.28, 10.5], [-7.56, 1.34, 11.37], [-6.08, 4.72, 11.37], [-8.3, 5.72, 12.17], [-5.34, 2.33, 12.17], [-4.55, 4.03, 12.17], [-4.55, 0.64, 12.17], [-6.07, 6.68, 12.94], [-7.56, 3.33, 12.95], [-5.3, 4.36, 13.84], [-8.32, 1.02, 13.82], [-6.04, 1.98, 14.66], [-7.6, 5.35, 14.61], [-6.8, 0.27, 14.59], [-6.85, 3.65, 14.64], [-8.43, 3.03, 15.35], [-5.28, 6.37, 15.42], [-7.49, 0.55, 16.28], [-6.04, 3.97, 16.3], [-8.32, 5.04, 17.07], [-5.35, 1.7, 17.15], [-9.22, 3.5, 17.68], [-9.01, 0.05, 17.21], [-6.06, 5.8, 17.85], [-7.6, 2.57, 17.47], [-2.96, 2.01, 6.68], [-1.58, 5.39, 6.68], [-3.8, 6.41, 7.28], [-0.74, 3.03, 7.29], [-0.0, 4.72, 7.16], [-13.64, 1.34, 7.15], [-1.5, 0.65, 8.0], [-3.05, 4.03, 8.0], [-0.7, 5.04, 8.93], [-3.84, 1.66, 8.93], [-1.5, 2.68, 9.71], [-3.05, 6.06, 9.71], [-2.28, 0.99, 9.69], [-2.27, 4.37, 9.69], [-3.8, 3.67, 10.5], [-0.75, 0.28, 10.5], [-3.01, 1.34, 11.37], [-1.53, 4.72, 11.37], [-3.76, 5.72, 12.17], [-0.79, 2.33, 12.17], [0.0, 4.03, 12.17], [0.0, 0.64, 12.17], [-1.52, 6.69, 12.96], [-3.02, 3.31, 12.95], [-0.74, 4.38, 13.85], [-3.8, 1.0, 13.83], [-1.5, 1.98, 14.59], [-3.05, 5.36, 14.6], [-2.26, 0.28, 14.62], [-2.29, 3.66, 14.61], [-3.81, 2.99, 15.46], [-0.74, 6.38, 15.48], [-3.09, 0.63, 16.25], [-1.55, 4.03, 16.27], [-3.81, 5.06, 16.98], [-0.84, 1.68, 16.97], [-4.48, 3.35, 17.22], [-4.6, 6.74, 17.15], [-1.75, 5.93, 17.74], [-2.92, 2.48, 17.8], [-12.06, 2.01, 6.68], [-10.68, 5.39, 6.68], [-12.9, 6.41, 7.28], [-9.84, 3.03, 7.29], [-9.1, 4.72, 7.16], [-9.09, 1.34, 7.15], [-10.59, 0.65, 8.0], [-12.14, 4.03, 8.0], [-9.8, 5.04, 8.93], [-12.94, 1.66, 8.93], [-10.6, 2.68, 9.71], [-12.14, 6.06, 9.71], [-11.37, 0.99, 9.69], [-11.37, 4.37, 9.69], [-12.89, 3.67, 10.5], [-9.85, 0.28, 10.5], [-12.11, 1.34, 11.37], [-10.63, 4.72, 11.37], [-12.85, 5.72, 12.17], [-9.89, 2.33, 12.17], [-9.1, 4.03, 12.17], [-9.1, 0.64, 12.17], [-10.63, 6.71, 12.99], [-12.12, 3.33, 13.0], [-9.87, 4.4, 13.84], [-12.9, 0.98, 13.86], [-10.6, 1.98, 14.66], [-12.14, 5.36, 14.73], [-11.36, 0.29, 14.69], [-11.37, 3.67, 14.68], [-12.92, 3.01, 15.48], [-9.75, 6.48, 15.41], [-12.18, 0.58, 16.37], [-10.62, 3.88, 16.39], [-12.9, 5.08, 17.25], [-9.92, 1.69, 17.31], [-0.07, 3.38, 17.16], [-0.12, 6.75, 17.26], [-10.6, 5.94, 17.56], [-12.31, 2.42, 17.91], [-11.02, 5.59, 29.16], [-12.73, 3.9, 28.19], [-11.02, 3.9, 26.2], [-12.73, 5.59, 25.2], [-12.76, 3.91, 23.24], [-11.04, 5.6, 22.26], [-9.33, 5.66, 20.38], [-11.09, 0.54, 19.45], [-7.61, 5.59, 29.16], [-9.32, 3.9, 28.19], [-7.61, 3.9, 26.2], [-9.32, 5.59, 25.2], [-9.31, 3.9, 23.24], [-7.6, 5.6, 22.27], [-5.97, 5.69, 20.27], [-7.79, 0.5, 19.06], [-4.2, 5.59, 29.16], [-5.91, 3.9, 28.19], [-4.2, 3.9, 26.2], [-5.91, 5.59, 25.2], [-5.89, 3.9, 23.22], [-4.2, 5.59, 22.18], [-2.44, 5.54, 20.21], [-4.13, 0.41, 19.2], [-0.79, 5.59, 29.16], [-2.49, 3.9, 28.19], [-0.79, 3.9, 26.2], [-2.5, 5.59, 25.2], [-2.52, 3.9, 23.21], [-0.8, 5.59, 22.21], [-12.72, 5.48, 20.27], [-0.63, 0.59, 19.39], [-11.02, 2.21, 29.16], [-12.73, 0.52, 28.19], [-11.02, 0.52, 26.2], [-12.73, 2.21, 25.2], [-12.76, 0.52, 23.23], [-11.03, 2.22, 22.28], [-9.32, 2.17, 20.39], [-10.81, 3.91, 19.18], [-7.61, 2.21, 29.16], [-9.32, 0.52, 28.19], [-7.61, 0.52, 26.2], [-9.32, 2.21, 25.2], [-9.32, 0.52, 23.25], [-7.59, 2.21, 22.25], [-5.96, 2.12, 20.2], [-7.69, 3.93, 19.43], [-4.2, 2.21, 29.16], [-5.91, 0.52, 28.19], [-4.2, 0.52, 26.2], [-5.91, 2.21, 25.2], [-5.89, 0.52, 23.23], [-4.22, 2.2, 22.18], [-2.52, 2.19, 20.24], [-4.34, 3.92, 19.33], [-0.79, 2.21, 29.16], [-2.49, 0.52, 28.19], [-0.79, 0.52, 26.2], [-2.5, 2.21, 25.2], [-2.51, 0.52, 23.21], [-0.8, 2.22, 22.22], [-12.67, 2.35, 20.34], [-0.81, 3.78, 19.15]], "relaxed_positions_A": [[-7.51, 2.01, 6.68], [-6.13, 5.39, 6.68], [-8.35, 6.41, 7.28], [-5.29, 3.03, 7.29], [-4.55, 4.72, 7.16], [-4.54, 1.34, 7.15], [-6.04, 0.65, 8.0], [-7.6, 4.03, 8.0], [-5.25, 5.04, 8.93], [-8.39, 1.66, 8.93], [-6.05, 2.68, 9.71], [-7.59, 6.06, 9.71], [-6.83, 0.99, 9.69], [-6.82, 4.37, 9.69], [-8.34, 3.67, 10.5], [-5.3, 0.28, 10.5], [-7.56, 1.34, 11.37], [-6.08, 4.72, 11.37], [-8.3, 5.72, 12.17], [-5.34, 2.33, 12.17], [-4.55, 4.03, 12.17], [-4.55, 0.64, 12.17], [-6.07, 6.68, 12.93], [-7.55, 3.34, 12.94], [-5.3, 4.35, 13.85], [-8.32, 1.04, 13.83], [-6.04, 1.98, 14.66], [-7.6, 5.35, 14.61], [-6.8, 0.28, 14.58], [-6.85, 3.65, 14.65], [-8.43, 3.05, 15.34], [-5.26, 6.37, 15.39], [-7.45, 0.54, 16.29], [-6.04, 3.97, 16.32], [-8.32, 5.04, 17.07], [-5.35, 1.71, 17.21], [-9.24, 3.51, 17.68], [-8.97, 0.06, 17.21], [-6.08, 5.84, 17.85], [-7.64, 2.57, 17.46], [-2.96, 2.01, 6.68], [-1.58, 5.39, 6.68], [-3.8, 6.41, 7.28], [-0.74, 3.03, 7.29], [-0.0, 4.72, 7.16], [-13.64, 1.34, 7.15], [-1.5, 0.65, 8.0], [-3.05, 4.03, 8.0], [-0.7, 5.04, 8.93], [-3.84, 1.66, 8.93], [-1.5, 2.68, 9.71], [-3.05, 6.06, 9.71], [-2.28, 0.99, 9.69], [-2.27, 4.37, 9.69], [-3.8, 3.67, 10.5], [-0.75, 0.28, 10.5], [-3.01, 1.34, 11.37], [-1.53, 4.72, 11.37], [-3.76, 5.72, 12.17], [-0.79, 2.33, 12.17], [0.0, 4.03, 12.17], [0.0, 0.64, 12.17], [-1.52, 6.69, 12.96], [-3.02, 3.31, 12.95], [-0.74, 4.38, 13.85], [-3.8, 1.0, 13.83], [-1.49, 1.97, 14.61], [-3.05, 5.35, 14.61], [-2.27, 0.27, 14.63], [-2.28, 3.65, 14.61], [-3.83, 2.99, 15.42], [-0.73, 6.37, 15.46], [-3.09, 0.62, 16.27], [-1.57, 4.01, 16.29], [-3.8, 5.06, 17.0], [-0.84, 1.67, 16.98], [-4.46, 3.35, 17.17], [-4.63, 6.74, 17.12], [-1.73, 5.94, 17.74], [-2.92, 2.49, 17.8], [-12.06, 2.01, 6.68], [-10.68, 5.39, 6.68], [-12.9, 6.41, 7.28], [-9.84, 3.03, 7.29], [-9.1, 4.72, 7.16], [-9.09, 1.34, 7.15], [-10.59, 0.65, 8.0], [-12.14, 4.03, 8.0], [-9.8, 5.04, 8.93], [-12.94, 1.66, 8.93], [-10.6, 2.68, 9.71], [-12.14, 6.06, 9.71], [-11.37, 0.99, 9.69], [-11.37, 4.37, 9.69], [-12.89, 3.67, 10.5], [-9.85, 0.28, 10.5], [-12.11, 1.34, 11.37], [-10.63, 4.72, 11.37], [-12.85, 5.72, 12.17], [-9.89, 2.33, 12.17], [-9.1, 4.03, 12.17], [-9.1, 0.64, 12.17], [-10.63, 6.72, 13.0], [-12.11, 3.33, 12.99], [-9.87, 4.41, 13.85], [-12.9, 0.98, 13.86], [-10.6, 1.99, 14.65], [-12.14, 5.37, 14.72], [-11.36, 0.29, 14.7], [-11.37, 3.68, 14.68], [-12.94, 3.02, 15.45], [-9.72, 6.51, 15.41], [-12.17, 0.59, 16.38], [-10.66, 3.86, 16.41], [-12.9, 5.08, 17.29], [-9.93, 1.68, 17.34], [-0.07, 3.38, 17.14], [-0.11, 6.75, 17.23], [-10.57, 5.94, 17.53], [-12.3, 2.47, 17.91], [-11.04, 5.58, 29.25], [-12.74, 3.89, 28.28], [-11.04, 3.89, 26.28], [-12.75, 5.59, 25.28], [-12.77, 3.9, 23.31], [-11.06, 5.59, 22.32], [-9.33, 5.65, 20.43], [-11.11, 0.51, 19.43], [-7.63, 5.58, 29.25], [-9.33, 3.89, 28.28], [-7.63, 3.89, 26.28], [-9.34, 5.59, 25.28], [-9.32, 3.9, 23.32], [-7.61, 5.6, 22.32], [-5.98, 5.66, 20.28], [-7.79, 0.52, 19.12], [-4.22, 5.58, 29.25], [-5.92, 3.89, 28.28], [-4.22, 3.89, 26.28], [-5.92, 5.59, 25.28], [-5.9, 3.9, 23.29], [-4.22, 5.59, 22.23], [-2.46, 5.53, 20.23], [-4.13, 0.4, 19.21], [-0.81, 5.58, 29.25], [-2.51, 3.89, 28.28], [-0.81, 3.89, 26.28], [-2.51, 5.59, 25.28], [-2.53, 3.89, 23.28], [-0.81, 5.58, 22.25], [-12.74, 5.48, 20.3], [-0.67, 0.58, 19.4], [-11.04, 2.2, 29.25], [-12.74, 0.51, 28.28], [-11.04, 0.51, 26.28], [-12.75, 2.21, 25.28], [-12.78, 0.52, 23.3], [-11.04, 2.21, 22.34], [-9.35, 2.15, 20.43], [-10.82, 3.92, 19.24], [-7.63, 2.2, 29.25], [-9.33, 0.51, 28.28], [-7.63, 0.51, 26.28], [-9.34, 2.21, 25.28], [-9.33, 0.51, 23.32], [-7.61, 2.2, 22.31], [-5.97, 2.11, 20.24], [-7.71, 3.91, 19.42], [-4.22, 2.2, 29.25], [-5.92, 0.51, 28.28], [-4.22, 0.51, 26.28], [-5.92, 2.21, 25.28], [-5.89, 0.51, 23.3], [-4.23, 2.2, 22.23], [-2.53, 2.19, 20.26], [-4.35, 3.89, 19.33], [-0.81, 2.2, 29.25], [-2.51, 0.51, 28.28], [-0.81, 0.51, 26.28], [-2.51, 2.21, 25.28], [-2.52, 0.51, 23.28], [-0.82, 2.21, 22.27], [-12.68, 2.32, 20.35], [-0.82, 3.77, 19.18]], "largest_force_eV_per_A": 0.059}, "notes_on_the_results": {"warnings": ["Alone, the slab of NbAs has rearranged, moving an atom of Nb by 2.1 Å. Its bare levels are that slab's, and the work is measured against it.", "The new slab is one more start, and not a search of the face's reconstructions, and the second joined cell is one more placing. A lower joined cell would have a higher work, and could have another line-up and dipole. The comparison with measurements had each search's own bare slabs and joined cell, so it doesn't test a work that is found this way.", "The pairs of endings were ranked before this one was started again, and another could come first if it were too. The standard errors don't allow for that."]}, "run_times": ["structure search with the learned potential PET-MAD and D3 (184 atoms): 297 s on 16 vCPUs (AMD EPYC).", "r²SCAN+rVV10 relaxation of a slab in our DFT code, 7 runs (64 to 184 atoms): 190 to 1,625 s each on 16 vCPUs (AMD EPYC, Intel Xeon).", "r²SCAN+rVV10 single point of a slab in our DFT code, 3 runs (184 atoms): 491 to 834 s each on 60 vCPUs (AMD EPYC, Intel Xeon).", "r²SCAN+rVV10 single point of a slab in our DFT code, 4 runs (64 to 120 atoms): 310 to 586 s each on 16 vCPUs (Intel Xeon).", "r²SCAN+rVV10 single point of a slab in our DFT code, 2 runs (184 atoms): 335 to 467 s each on 32 vCPUs (AMD EPYC).", "r²SCAN+rVV10 single point of a slab in our DFT code, 3 runs (64 to 120 atoms): 101 to 183 s each on 16 vCPUs (AMD EPYC, Intel Xeon).", "r²SCAN+rVV10 relaxation of a slab in our DFT code (64 atoms): 211 s on 16 vCPUs (Intel Xeon).", "search of a film's placings with the learned potential PET-MAD and D3 (184 atoms): 104 s on 16 vCPUs (Intel Xeon).", "r²SCAN+rVV10 relaxation of a slab in our DFT code (184 atoms): 414 s on 32 vCPUs (AMD EPYC)."]}